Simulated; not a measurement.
{"material": "amorphous Co₈₃B₁₂Cr₅", "nominal_atomic_percent": {"B": 12.0, "Co": 83.0, "Cr": 5.0}, "how_its_cells_were_made": "The learned potential PET-OMat-S 1.0 cooled 4 melts of about 100 atoms (starting temperature 2600 to 2700 K) at 73 to 75 K/ps, with its pressure corrected to DFT's, to 45% of their starting temperature, and then to 300 K in a few ps. VASP, in r²SCAN at one k-point, with collinear spin from a ferromagnetic start, then relaxed each glass's atoms and volume at 0 K. So fast a quench leaves more disorder than a real glass has, and the composition may really crystallise or unmix.", "cell": "Number 1 of 4. One cell's values scatter about the glass's.", "atoms_in_the_cell": {"B": 12, "Co": 82, "Cr": 5}, "structure": {"method": "A learned potential's quench, relaxed in r²SCAN by VASP.", "cubic_cell_side_angstrom": 10.089, "positions_angstrom": {"B": [[3.11, 0.42, 3.67], [4.54, 1.35, 5.37], [5.31, 4.62, 6.13], [8.93, 3.68, 2.96], [0.55, 0.5, 1.54], [0.43, 5.59, 0.78], [6.82, 9.61, 4.42], [7.37, 5.92, 3.69], [2.58, 7.26, 2.78], [2.07, 5.66, 8.06], [8.75, 8.22, 1.55], [2.38, 3.61, 2.93]], "Co": [[2.12, 1.91, 8.5], [9.74, 8.28, 8.11], [0.06, 0.5, 8.91], [5.34, 0.6, 3.54], [3.8, 8.15, 7.18], [9.62, 1.8, 2.82], [0.36, 2.25, 0.42], [2.2, 8.99, 8.83], [3.64, 5.67, 6.86], [3.7, 3.98, 8.66], [1.29, 6.94, 9.59], [8.63, 7.52, 3.77], [1.84, 1.69, 2.46], [6.54, 4.6, 2.4], [4.14, 4.49, 2.76], [6.32, 0.78, 0.68], [0.55, 7.14, 2.06], [7.69, 6.87, 7.95], [7.06, 7.04, 1.79], [1.0, 0.7, 4.5], [2.96, 8.16, 0.93], [8.23, 1.89, 9.24], [6.14, 7.7, 3.95], [3.46, 6.93, 4.79], [5.02, 9.12, 5.45], [4.04, 8.68, 3.25], [8.98, 6.89, 10.08], [1.89, 5.47, 3.52], [2.52, 5.67, 1.27], [4.82, 4.81, 0.47], [3.95, 0.42, 7.26], [2.6, 9.19, 5.2], [5.72, 5.26, 8.13], [5.45, 5.54, 4.33], [4.42, 9.41, 9.45], [7.38, 5.21, 5.79], [5.98, 7.35, 9.67], [0.01, 5.69, 8.04], [9.97, 1.68, 6.39], [1.86, 9.31, 2.62], [0.31, 8.91, 0.48], [1.52, 4.35, 9.57], [7.36, 9.39, 2.55], [9.72, 9.39, 2.98], [8.35, 2.93, 4.74], [8.66, 0.56, 1.03], [8.59, 0.52, 4.71], [3.39, 4.17, 5.08], [5.65, 6.88, 6.33], [7.29, 1.72, 3.04], [7.87, 9.09, 9.54], [2.61, 1.83, 5.95], [7.59, 8.44, 5.91], [4.27, 1.74, 9.53], [7.9, 3.03, 1.22], [3.95, 0.56, 1.63], [8.74, 5.45, 1.98], [7.09, 5.31, 0.11], [5.46, 8.81, 1.4], [8.37, 0.13, 7.33], [6.19, 3.2, 9.31], [3.69, 2.28, 3.74], [1.42, 0.01, 7.01], [2.17, 0.56, 0.29], [1.6, 7.51, 6.94], [9.51, 5.28, 4.15], [2.92, 3.14, 0.91], [4.92, 2.73, 7.05], [9.96, 9.0, 5.68], [4.68, 6.66, 2.04], [1.39, 5.57, 5.77], [0.63, 3.98, 1.99], [7.96, 4.52, 8.11], [9.5, 4.2, 6.3], [6.45, 0.95, 5.81], [1.04, 7.55, 4.35], [9.24, 4.35, 9.99], [10.0, 3.02, 8.25], [6.09, 8.71, 7.75], [1.84, 3.75, 7.04], [7.59, 2.59, 7.0], [9.32, 6.74, 6.07]], "Cr": [[3.68, 6.63, 9.18], [6.2, 0.9, 8.31], [5.31, 2.65, 1.71], [0.92, 3.23, 4.49], [5.81, 3.11, 4.64]]}}, "density": {"method": "The volume that VASP's r²SCAN gave after the learned potential's quench.", "known_error": "Against 31 measured amorphous metals it was 3% high on average, and its root-mean-square error in a change was 9%.", "g_per_cm3": 8.44}}